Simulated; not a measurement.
{"formula": "LaS", "space_group": "Fm-3m", "property": "the elastic constants, and the bulk, shear and Young's moduli", "method": {"name": "small strains, starting from the crystal as relaxed in SCAN", "program": "VASP 6.6.1", "run_in": "SCAN", "as_run": ["VASP strained the relaxed crystal, in SCAN."], "in_general": "The cell is strained slightly along each independent direction, its atoms are relaxed, and the elastic constants are read from the stresses, in the ground state's own method and magnetic order. The moduli are Hill's means for a dense polycrystal at 0 K. They say how a perfect crystal gives at first, and nothing of when it yields or breaks. Our DFT code, VASP or ABINIT gives the forces and stresses, and our own scripts fit the constants to them. Outside our DFT code they also relax the atoms, and they correct VASP's stress for its cutoff."}, "notes": ["VASP strained the relaxed crystal, in SCAN."], "caution": "Some of these results are doubtful; see the notes after them.", "structure": {"cell": {"a": 5.879}, "sites": [["La", "4a", 0, 0, 0], ["S", "4b", 0.5, 0.5, 0.5]], "relaxed_in": "SCAN", "starting_structure": "a measured one from the Crystallography Open Database"}, "values": {"bulk_modulus_in_GPa": 86, "shear_modulus_in_GPa": 42, "Young's_modulus_in_GPa": 109}, "notes_on_the_results": {"notes": ["Elastic constants in GPa (atoms relaxed under strains of about 2%): C₁₁ = 202, C₁₂ = 27.9, C₄₄ = 24.9.", "A polycrystal, by Hill's mean: bulk modulus 86.0 GPa, shear modulus 42.3 GPa, Young's modulus 109 GPa, Poisson's ratio 0.29. The crystal is so anisotropic that the mean is only a rough guide, since Reuss's and Voigt's bounds put the shear modulus between 34.9 and 49.8 GPa."]}, "run_times": {"this_calculation": ["The learned potential PET-OMat, finite-difference Hessian to precondition DFT's relaxation, 2 runs (2 atoms): 1 s each on 4 vCPUs (Intel Xeon).", "VASP, SCAN relaxation in a fixed cell for the elastic constants, 2 runs (2 atoms, 20×20×20 k-mesh, 1 step): 3.0 to 6.2 min each on 16 vCPUs.", "Together these used 2.5 vCPU-hours."]}}